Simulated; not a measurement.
{"material": "amorphous Si₈₇Zr₁₃ oxide", "nominal_atomic_percent": {"O": 66.67, "Si": 29.0, "Zr": 4.33}, "how_its_cells_were_made": "The learned potential PET-MAD-S 1.6 cooled 6 melts of about 100 atoms (starting temperature 4300 to 4500 K) at 94 to 99 K/ps, with its pressure corrected to DFT's, to 45% of their starting temperature, and then to 300 K in a few ps. VASP, in r²SCAN+rVV10 without spin, then relaxed each glass's atoms and volume at 0 K. Springs kept the hot anions from pairing. So fast a quench leaves more disorder than a real glass has, and the composition may really crystallise or unmix.", "cell": "Number 5 of 6. One cell's values scatter about the glass's.", "atoms_in_the_cell": {"O": 68, "Si": 29, "Zr": 5}, "structure": {"method": "A learned potential's quench, last relaxed in r²SCAN+rVV10 by our DFT code.", "cubic_cell_side_angstrom": 11.283, "positions_angstrom": {"O": [[5.5, 10.43, 10.18], [3.28, 2.67, 3.77], [3.82, 9.12, 3.14], [2.36, 4.95, 2.73], [3.62, 6.07, 8.88], [2.81, 8.17, 10.21], [5.74, 10.27, 1.83], [9.78, 9.81, 6.58], [6.39, 1.62, 6.06], [9.01, 0.46, 4.77], [2.52, 8.05, 7.62], [3.2, 11.24, 1.76], [10.71, 6.22, 3.93], [8.68, 5.22, 2.36], [9.5, 1.17, 9.52], [3.71, 7.78, 5.35], [4.79, 0.14, 3.9], [2.27, 7.15, 1.28], [1.08, 5.47, 5.69], [8.2, 9.8, 3.0], [0.11, 0.51, 5.61], [10.52, 9.68, 4.11], [6.04, 8.03, 4.32], [0.24, 8.1, 11.17], [1.61, 4.55, 8.01], [6.95, 8.0, 10.47], [9.48, 6.04, 10.86], [0.48, 1.62, 0.53], [7.38, 0.89, 2.72], [9.3, 7.81, 8.43], [1.15, 8.01, 5.27], [5.29, 3.31, 10.88], [10.23, 7.16, 6.23], [2.54, 10.13, 6.05], [10.27, 3.74, 0.8], [6.45, 3.33, 1.87], [3.69, 1.11, 10.25], [9.45, 7.76, 2.4], [0.79, 2.95, 2.7], [8.31, 2.91, 4.13], [5.63, 3.98, 4.74], [7.82, 4.06, 11.05], [10.64, 9.94, 1.56], [3.86, 10.82, 8.2], [7.14, 1.52, 11.18], [5.96, 6.1, 6.15], [2.89, 3.82, 10.09], [8.01, 2.65, 7.96], [4.33, 6.61, 2.98], [10.57, 2.29, 7.42], [5.03, 8.3, 8.67], [7.98, 6.3, 4.4], [4.03, 5.26, 0.75], [9.88, 3.81, 9.47], [3.54, 4.63, 6.18], [5.67, 3.73, 7.41], [1.41, 5.96, 10.29], [9.83, 9.76, 10.35], [1.39, 2.88, 6.02], [1.17, 10.49, 10.91], [7.99, 10.44, 0.61], [3.02, 2.86, 1.18], [5.9, 1.28, 8.66], [7.78, 8.1, 6.31], [1.54, 0.78, 7.68], [3.62, 1.28, 6.29], [7.44, 9.86, 8.79], [9.87, 1.62, 2.45]], "Si": [[4.36, 10.56, 2.63], [8.68, 1.45, 3.54], [2.47, 8.52, 6.07], [11.13, 9.7, 0.03], [2.35, 3.33, 2.67], [9.39, 4.43, 10.9], [1.94, 4.35, 6.45], [6.2, 9.07, 9.5], [5.17, 4.66, 6.17], [0.56, 1.64, 6.69], [6.5, 2.3, 7.5], [10.95, 2.5, 1.6], [6.92, 7.16, 5.35], [4.47, 7.91, 3.94], [3.86, 3.79, 0.09], [9.5, 2.49, 8.61], [9.29, 8.28, 6.9], [7.27, 10.7, 2.02], [2.88, 0.09, 7.05], [10.18, 10.75, 5.3], [9.27, 6.4, 3.25], [3.54, 7.7, 8.83], [3.24, 6.03, 1.94], [0.18, 6.72, 5.29], [2.37, 5.11, 9.3], [1.68, 7.36, 11.06], [4.73, 0.33, 9.33], [6.72, 3.01, 0.28], [9.72, 9.34, 2.74]], "Zr": [[7.21, 4.28, 3.37], [2.23, 0.74, 0.26], [4.77, 1.81, 4.83], [8.02, 0.04, 10.14], [8.94, 7.84, 10.3]]}}, "density": {"method": "The volume that VASP's r²SCAN+rVV10 gave after the learned potential's quench.", "known_error": "It was 4% from the measured density (root mean square) in 45 oxide glasses and dense films.", "g_per_cm3": 2.73}, "thermal_conductivity": {"method": "Calculated by the harmonic theory of Allen and Feldman, in r²SCAN+rVV10 without spin, by our plane-wave PAW DFT code. That relaxed the cell's atoms again at its volume, to 0.003 eV/Å, and found its force constants by perturbation theory, at 500 eV and Γ. They were interpolated to 4×4×4 wavevectors, with the long-ranged forces of the Born charges. A mode's diffusivity sums its couplings to the others by the heat flux, and we gave that sum's delta function a Gaussian's standard deviation of 1.4 meV, which is four spacings of the lower half of the modes. The modes have Bose–Einstein statistics, and the structure is frozen at every temperature. Anharmonicity, the long free paths of sound waves, any electrons' heat and a film's interfaces are left out.", "known_error": "It usually reads low, and it failed its check on films. For about 55 bulk oxide glasses at room temperature, it gave a median 0.8 of the measured value, and 0.65 to 1.1 for eight in ten. About a quarter of those were measured as diffusivities, which we multiplied by our own heat capacities. For 19 oxide and nitride films the median was 0.8 too, but that range was 0.5 to 1.6, and it predicted the changes between one laboratory's films no better than assuming none. In–Zn and In–Ga–Zn oxides read 0.45 to 0.75, and no oxide of Hf or Zr could be checked. Other temperatures are nearly unchecked, and the cold values can be much lower still, as Si₃N₄'s was at 100 K.", "at_300_k_w_per_m_k": 0.909, "along_x_y_and_z_at_300_k_w_per_m_k": [1.0, 0.935, 0.792], "by_temperature_w_per_m_k": {"100 K": 0.489, "150 K": 0.656, "200 K": 0.768, "250 K": 0.849, "300 K": 0.909, "400 K": 0.993, "500 K": 1.05, "600 K": 1.08}}, "dielectric_response": {"method": "Perturbation theory in r²SCAN+rVV10 by our DFT code, on a shifted 2×2×2 mesh, with the ions' part from the harmonic modes at Γ. One soft mode can dominate that part in a cell.", "known_error": "These weren't themselves checked against measurements. In 356 oxide cells both constants were a median 2% above those of a method in VASP, whose static constant erred by about 25% against measured oxides. That one was 1.6 to 1.8 times too high for five of nine films with much La or Zr, and only 0.4 to 0.6 of the four highest measured constants, those of Nb₂O₅, SrTa₂O₆, LaLuO₃ and a bismuth borate.", "electronic_dielectric_constant": 2.48, "static_dielectric_constant": 5.94, "mean_born_charges_e": {"O": -1.75, "Si": 3.36, "Zr": 4.25}}, "run_times": ["r²SCAN+rVV10 relaxation, perturbation theory with a field and Allen–Feldman sums in our DFT code (102 atoms): 419 s on 16 vCPUs (AMD EPYC)."]}